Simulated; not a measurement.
{"formula": "C12H12CoS", "space_group": "C2", "property": "Bader charges", "method": {"name": "r²SCAN+rVV10, with Bader's analysis of the density", "program": "our DFT code", "known_error": "In our tests on over 100 crystals, our DFT code's and VASP's mean charges of an element differed by 0.01 e in the median, and by about 0.3 e at most, in perchlorates, where our DFT code's match a calculation with all the electrons."}, "notes": ["Sites are numbered by element in the order of the structure's list, and are given only where an element's atoms differ by 0.05 e or more.", "A Bader charge is not an oxidation state: in a salt it's usually smaller, and in an alloy it also counts how the atoms share the space.", "Our own script averages the atoms' charges, and gives any maximum of the density on a bond between two like atoms of a non-metal or metalloid to those atoms."], "caution": "The crystal's structure or ground state is in some doubt; see the notes after the results.", "structure": {"cell": {"a": 16.282, "b": 5.898, "c": 11.694, "beta": 117.72}, "sites": [["Co", "4c", 0.0453, 0.0092, 0.4432], ["C", "4c", 0.041, 0.1405, 0.2792], ["C", "4c", 0.0524, 0.3199, 0.3673], ["C", "4c", 0.0643, 0.6595, 0.9221], ["C", "4c", 0.1175, 0.9872, 0.3385], ["C", "4c", 0.1344, 0.275, 0.4835], ["C", "4c", 0.1743, 0.0701, 0.4656], ["C", "4c", 0.1845, 0.9385, 0.7491], ["C", "4c", 0.1899, 0.1536, 0.802], ["C", "4c", 0.1503, 0.5829, 0.0383], ["C", "4c", 0.1559, 0.3711, 0.0943], ["C", "4c", 0.2625, 0.7984, 0.8013], ["C", "4c", 0.2714, 0.223, 0.9075], ["H", "4c", 0.0176, 0.1212, 0.8155], ["H", "4c", 0.0062, 0.4614, 0.3513], ["H", "4c", 0.0078, 0.5378, 0.8938], ["H", "4c", 0.0402, 0.8218, -0.0596], ["H", "4c", 0.1286, 0.8344, 0.2965], ["H", "4c", 0.0775, 0.6858, 0.8396], ["H", "4c", 0.1306, 0.2662, 0.76], ["H", "4c", 0.0959, 0.2595, 0.0553], ["H", "4c", 0.1609, 0.376, 0.5703], ["H", "4c", 0.2354, 0.9874, 0.5387], ["H", "4c", 0.2592, 0.6322, 0.7598], ["H", "4c", 0.2743, 0.3886, 0.9499], ["S", "4c", 0.083, 0.8204, 0.6196]], "relaxed_in": "r²SCAN+rVV10", "starting_structure": "a measured one from the Crystallography Open Database"}, "values": {"mean_charges_e": {"Co": 0.62, "C": -0.09, "H": 0.06, "S": -0.26}, "charges_of_unlike_sites_e": {"C1": -0.16, "C2": -0.14, "C3": -0.02, "C4": -0.14, "C5": -0.14, "C6": -0.14, "C7": -0.17, "C8": -0.03, "C9": -0.01, "C10": -0.04, "C11": -0.03, "C12": -0.05, "H1": 0.06, "H2": 0.1, "H3": 0.02, "H4": 0.01, "H5": 0.08, "H6": 0.04, "H7": 0.06, "H8": 0.02, "H9": 0.09, "H10": 0.1, "H11": 0.06, "H12": 0.06}, "mean_basin_volumes_Å3": {"Co": 11.6, "C": 11.0, "H": 6.7, "S": 22.6}}, "ground_state": {"method": "r²SCAN+rVV10", "program": "our DFT code", "energy_above_hull_meV_per_atom": 180, "magnetic_order": "none"}, "notes_on_the_results": {"notes": ["The remaining notes are on the crystal's structure and ground state.", "The crystal's relaxation moved far from the starting structure.", "Its volume ends 6% smaller and its cell's a ends 6% shorter than in the measured structure from which it began. The calculation leaves out thermal and zero-point expansion.", "In our tests on crystals of molecules, so narrow a gap in r²SCAN+rVV10 was typically 40 to 50% narrower than HSE06's."]}, "run_times": {"this_property": ["Our DFT code, r²SCAN+rVV10 single point with Bader charges (52 atoms, 100 k-points): 53 s on 16 vCPUs (Intel Xeon)."]}}